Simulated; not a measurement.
{"formula": "RhTe6Cl3", "space_group": "R-3c", "property": "orbital make-up of the electronic states", "method": {"name": "r²SCAN+rVV10, with Löwdin's projections of the states", "program": "our DFT code", "known_error": "In our tests on 61 crystals, our DFT code and VASP agreed within 0.05 eV on a centre and 1 point on a share nine times in ten, but another choice of orbitals often changes a share by 10 to 60% of itself, and typically moves a centre by 0.1 eV, or by 0.3 for an early metal's d and 0.7 for a metal's p."}, "notes": ["Our DFT code projects the states on free atoms' orbitals, made orthogonal by Löwdin's method, and our own script averages over energy, so counts and shares are approximate.", "A shell's centre is the mean energy of the middle 80% of its filled states, over all its element's atoms, and its marks are the means around their 10% and 90% points. Its count includes its share of the bonds, so a formally empty shell has one too.", "Energies are from the valence-band top, and states are counted down to −12 eV, or −17 for Te 5s, Te 5p and Cl 3p. A shell may have gaps between its marks, so its centre is a mean and needn't be a level. Weight in a distant band can pull a mark far out, and the centre too.", "The shares of the highest filled and the lowest empty state are means over any states that are degenerate with them. Those within 0.3 eV can differ, since a flatter band nearby can outweigh that state.", "The rest of the states lies in shells that aren't named, such as most elements' outer s, or in no orbital, as between the atoms. Most metals' empty p shells aren't projected on, so their neighbours' counts and shares take in part of that weight.", "These states are calculated without spin–orbit coupling, which would split Te 5p.", "The remaining notes are on the crystal's structure and ground state.", "In our tests on compounds of Rh, Ir, Pd, Pt or Au with oxygen or a halogen, the gap in r²SCAN+rVV10 was typically 30 to 50% narrower than HSE06's, which may itself be too wide.", "With spin–orbit coupling a gap in r²SCAN+rVV10 is usually too narrow, so it needn't be nearer the real one than the gap without."], "caution": "The crystal's structure or ground state is in some doubt; see the notes after the results.", "values": {"filled_shells": {"Rh 4d": {"electrons_per_atom": 8.3, "centre_eV": -2.48, "lower_mark_eV": -4.5, "upper_mark_eV": -1.0}, "Te 5s": {"electrons_per_atom": 1.9, "centre_eV": -11.12, "lower_mark_eV": -13.2, "upper_mark_eV": -6.0}, "Te 5p": {"electrons_per_atom": 3.8, "centre_eV": -3.1, "lower_mark_eV": null, "upper_mark_eV": -0.8}, "Cl 3p": {"electrons_per_atom": 5.5, "centre_eV": -2.7, "lower_mark_eV": -4.7, "upper_mark_eV": -1.3}}, "shares_within_0.3_eV_of_the_valence_band_top_percent": {"Te 5p": 89, "Cl 3p": 4, "Rh 4d": 2, "Te 5s": 2, "the rest": 2}, "shares_within_0.3_eV_of_the_conduction_band_bottom_percent": {"Te 5p": 67, "Rh 4d": 15, "Cl 3p": 10, "Te 5s": 4, "the rest": 4}, "shares_of_the_highest_filled_state_percent": {"Te 5p": 95, "Cl 3p": 2, "Te 5s": 1, "the rest": 2}, "shares_of_the_lowest_empty_state_percent": {"Te 5p": 76, "Cl 3p": 11, "Te 5s": 5, "Rh 4d": 1, "the rest": 6}}, "structure": {"cell": {"a": 14.403, "c": 9.692}, "sites": [["Rh", "6a", 0, 0, 0.25], ["Te", "36f", 0.0782, 0.1766, 0.0941], ["Cl", "18e", 0.7318, 0, 0.25]], "relaxed_in": "r²SCAN+rVV10", "starting_structure": "a calculated one from the Materials Project"}, "ground_state": {"method": "r²SCAN+rVV10", "program": "our DFT code", "energy_above_hull_meV_per_atom": 0, "magnetic_order": "none"}, "notes_on_the_results": {"notes": ["Part of Te 5p lies far down, among the s bands, which pull its lower mark down to −6.5 eV, so that isn't given as a value.", "The remaining notes are on the crystal's structure and ground state.", "The ground state's band edges weren't searched for again with spin–orbit coupling, so its gap with that may be too wide."]}, "run_times": {"this_property": ["Our DFT code, r²SCAN+rVV10 single point with density of states (20 atoms, 4×4×4 k-mesh, 8×8×8 k-mesh for the density of states): 46 s on 16 vCPUs (AMD EPYC)."]}}